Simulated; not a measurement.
{"material": "amorphous B₀.₈Hf₀.₂O₁.₃₇N₀.₁₅ on GaN", "family": "amorphous insulators on GaN and silicon carbide", "design": {"channel": "GaN", "host": "B", "guest": "Hf", "share": 0.2, "nitrogen": 0.1}, "what": "one cell of amorphous B₀.₈Hf₀.₂O₁.₃₇N₀.₁₅", "formula": "Hf10B40N8O68", "method": "Quenched from the melt with the learned potential PET-MAD, which also gave the vibrations, and relaxed with its cell in r²SCAN (our DFT code). The gap with vibrations is from one snapshot, so its difference from the gap at rest is noisy. A gap is at Γ. It passes over one filled level for every 20 anions, and up to as many empty ones that are spread over fewer than ten atoms. The optical permittivity is from r²SCAN in VASP.", "check_against_measurements": {"summary": "Barriers for holes were compared with 18 photoemission values from three groups, mostly of simple oxides on GaN. A change of insulator within one group's values was 0.63 eV off, against 1.03 eV for predicting no change, but among the metal oxides alone it was hardly better than predicting no change. Barriers for electrons failed the same check (1.6 eV off, no better than no change), and oxynitrides, the interface's own dipole and the other properties are unchecked.", "properties": {"barrier for holes": {"bar": "missed, with an error in a change of 0.63 eV, where 0.5 was allowed and predicting no change gives 1.03", "least_change_taken_as_resolved": "0.65 eV"}}, "failed": {"barrier for electrons": "an error in a change of 1.63 eV, against a bar of 0.50 and 1.60 for predicting no change"}}, "known_limit": "Against 12 measured cases on GaN and SiC, ten of this method's conduction edges were within about 0.8 eV, as often high as low. MgO's was about 3 eV too low, and that of an oxide of Al and Ti 1.5 eV too high. So a change in the barrier for electrons between insulators was no better than predicting none.", "caveats": ["By our own rule, a cell is partly crystallised if its cations' strongest Bragg peak is over half a perfect crystal's. Glassy ones have 0.15 to 0.4 of it, and some lie between.", "The hybrid's gaps of these glasses can miss those of real films by about 2 eV either way. Silica's is 9.9 eV against a measured 8.9 (Afanas'ev and Stesmans, 2000), and MgO's barriers on GaN are 2.3 eV for holes and 0.1 for electrons, against a measured 1.2 and 2.8 (Supardan and colleagues, 2019)."], "quench_ps": 14.1, "partly_crystallised": false, "density_g_cm3": 3.509, "optical_permittivity_zz": 2.645, "gap_ev": {"r2scan": 4.825, "hse06": 6.01, "dielectric_dependent_pbe0": 8.295, "dielectric_dependent_pbe0_with_vibrations": 8.007}, "cations": {"B": {"anions_around": 3.025, "median_bond_angstrom": 1.376}, "Hf": {"anions_around": 5.9, "median_bond_angstrom": 2.087}}, "largest_force_left_ev_angstrom": 0.057, "structure_from_learned_potential": {"lattice_angstrom": [[11.798, 0.0, 0.0], [0.0, 11.798, 0.0], [0.0, 0.0, 11.798]], "sites_fractional": [["O", 0.8111, 0.1558, 0.4123], ["Hf", 0.295, 0.4923, 0.7194], ["O", 0.5637, 0.1674, 0.2455], ["B", 0.9024, 0.2205, 0.3822], ["O", 0.0501, 0.7018, 0.2314], ["O", 0.2318, 0.797, 0.6734], ["O", 0.737, 0.8829, 0.132], ["O", 0.8713, 0.2213, 0.6474], ["B", 0.2114, 0.3533, 0.935], ["B", 0.7944, 0.812, 0.7506], ["O", 0.1503, 0.2546, 0.945], ["O", 0.4832, 0.0062, 0.6293], ["N", 0.4974, 0.8807, 0.1792], ["O", 0.4834, 0.1268, 0.4677], ["Hf", 0.703, 0.9177, 0.9726], ["O", 0.2151, 0.4237, 0.028], ["B", 0.429, 0.8227, 0.4235], ["N", 0.6715, 0.0901, 0.9795], ["B", 0.4258, 0.979, 0.7296], ["B", 0.5333, 0.0837, 0.5636], ["B", 0.4491, 0.1681, 0.2416], ["B", 0.2722, 0.8401, 0.5743], ["Hf", 0.8974, 0.9614, 0.1866], ["B", 0.9236, 0.6599, 0.7008], ["B", 0.9949, 0.4623, 0.6373], ["B", 0.7543, 0.1517, 0.0473], ["O", 0.3295, 0.5141, 0.5382], ["B", 0.0945, 0.6267, 0.3059], ["Hf", 0.5344, 0.7361, 0.8058], ["B", 0.8673, 0.2987, 0.729], ["O", 0.0226, 0.5611, 0.3658], ["O", 0.5932, 0.2188, 0.8288], ["O", 0.9924, 0.4016, 0.53], ["N", 0.4018, 0.9235, 0.3674], ["B", 0.2596, 0.105, 0.6945], ["O", 0.5935, 0.6094, 0.9014], ["O", 0.5926, 0.7025, 0.6518], ["O", 0.0119, 0.0508, 0.2641], ["O", 0.1828, 0.7647, 0.0934], ["B", 0.4709, 0.8461, 0.0642], ["Hf", 0.3085, 0.0629, 0.4477], ["O", 0.5199, 0.7513, 0.4087], ["O", 0.4893, 0.4082, 0.197], ["O", 0.9128, 0.3914, 0.942], ["B", 0.2726, 0.7042, 0.7317], ["B", 0.2899, 0.4541, 0.4472], ["B", 0.4292, 0.9518, 0.2534], ["B", 0.0683, 0.1131, 0.3422], ["O", 0.0405, 0.5236, 0.8643], ["B", 0.5026, 0.4532, 0.0914], ["O", 0.9538, 0.3871, 0.741], ["O", 0.1823, 0.105, 0.3543], ["O", 0.6456, 0.1184, 0.5725], ["O", 0.7809, 0.2652, 0.024], ["O", 0.1501, 0.1178, 0.7349], ["O", 0.8248, 0.5385, 0.2056], ["O", 0.4557, 0.4316, 0.7093], ["O", 0.191, 0.39, 0.4556], ["O", 0.1264, 0.4613, 0.6385], ["B", 0.6433, 0.5775, 0.9986], ["O", 0.817, 0.0991, 0.1269], ["B", 0.1094, 0.4112, 0.5313], ["B", 0.9098, 0.9622, 0.8385], ["B", 0.1799, 0.1513, 0.9876], ["O", 0.8634, 0.9106, 0.74], ["O", 0.4598, 0.8882, 0.7866], ["O", 0.2583, 0.3795, 0.8351], ["O", 0.3327, 0.0411, 0.7609], ["B", 0.6542, 0.4362, 0.4706], ["O", 0.387, 0.2607, 0.2833], ["O", 0.7323, 0.634, 0.0493], ["O", 0.8866, 0.3184, 0.3234], ["O", 0.4113, 0.4676, 0.0205], ["O", 0.7037, 0.8169, 0.8208], ["O", 0.0102, 0.187, 0.4104], ["B", 0.7495, 0.6154, 0.1658], ["O", 0.0066, 0.6972, 0.773], ["N", 0.3866, 0.6586, 0.7156], ["O", 0.6404, 0.3547, 0.683], ["B", 0.408, 0.3744, 0.2722], ["B", 0.2903, 0.0551, 0.1407], ["O", 0.8733, 0.9346, 0.9409], ["O", 0.5662, 0.4788, 0.5467], ["B", 0.0793, 0.7759, 0.1468], ["O", 0.2503, 0.1453, 0.0793], ["O", 0.2923, 0.5534, 0.1561], ["N", 0.3445, 0.4599, 0.3353], ["O", 0.2409, 0.9507, 0.1295], ["Hf", 0.8773, 0.4795, 0.3502], ["B", 0.5488, 0.4173, 0.6504], ["B", 0.7748, 0.9443, 0.4163], ["O", 0.9794, 0.0488, 0.8041], ["B", 0.2618, 0.8468, 0.0835], ["B", 0.0926, 0.0757, 0.8244], ["B", 0.8215, 0.3178, 0.9323], ["B", 0.9685, 0.438, 0.8541], ["O", 0.6646, 0.9761, 0.3832], ["O", 0.6084, 0.483, 0.06], ["N", 0.7823, 0.3002, 0.8162], ["Hf", 0.7958, 0.0679, 0.6424], ["B", 0.2834, 0.5445, 0.2701], ["O", 0.7012, 0.054, 0.7832], ["O", 0.8296, 0.8876, 0.3302], ["B", 0.3056, 0.4814, 0.0667], ["O", 0.7438, 0.5023, 0.4514], ["N", 0.2034, 0.6275, 0.7947], ["O", 0.688, 0.6794, 0.2407], ["O", 0.5538, 0.8272, 0.9836], ["O", 0.2883, 0.1498, 0.5936], ["B", 0.0863, 0.6198, 0.811], ["Hf", 0.6431, 0.1704, 0.3924], ["O", 0.8126, 0.9526, 0.5237], ["O", 0.2105, 0.6153, 0.3272], ["O", 0.8251, 0.7192, 0.6909], ["B", 0.665, 0.2924, 0.7774], ["O", 0.6346, 0.333, 0.4264], ["O", 0.3619, 0.781, 0.517], ["B", 0.6531, 0.1229, 0.8645], ["Hf", 0.6416, 0.8346, 0.2693], ["Hf", 0.4749, 0.6421, 0.5598], ["O", 0.3623, 0.8225, 0.0297], ["N", 0.3854, 0.0659, 0.2164], ["O", 0.2343, 0.9362, 0.5314], ["O", 0.0028, 0.8545, 0.1169], ["O", 0.9345, 0.5625, 0.6397], ["O", 0.1359, 0.0591, 0.9316]]}, "structure_after_r2scan": {"lattice_angstrom": [[11.728, -0.022, -0.045], [-0.022, 11.989, -0.192], [-0.045, -0.192, 11.507]], "sites_fractional": [["O", 0.8129, 0.161, 0.3665], ["Hf", 0.2996, 0.4856, 0.7159], ["O", 0.5592, 0.1686, 0.2568], ["B", 0.8993, 0.2314, 0.3359], ["O", 0.0598, 0.7172, 0.2501], ["O", 0.229, 0.7848, 0.6695], ["O", 0.7317, 0.8835, 0.1357], ["O", 0.885, 0.2161, 0.6342], ["B", 0.2094, 0.3511, 0.9329], ["B", 0.7922, 0.8013, 0.7496], ["O", 0.1541, 0.2515, 0.9457], ["O", 0.4941, 0.0461, 0.6737], ["N", 0.491, 0.8865, 0.1762], ["O", 0.4852, 0.1294, 0.4871], ["Hf", 0.7027, 0.9213, 0.9734], ["O", 0.2137, 0.4237, 0.0281], ["B", 0.4273, 0.8221, 0.4221], ["N", 0.6839, 0.093, 0.9995], ["B", 0.4168, 0.9903, 0.741], ["B", 0.5403, 0.1014, 0.5876], ["B", 0.4442, 0.1704, 0.2479], ["B", 0.2769, 0.8368, 0.5789], ["Hf", 0.8932, 0.9455, 0.2046], ["B", 0.9255, 0.6514, 0.6993], ["B", 0.999, 0.4577, 0.6278], ["B", 0.781, 0.1436, 0.0584], ["O", 0.3385, 0.5002, 0.5315], ["B", 0.1008, 0.6354, 0.3173], ["Hf", 0.5284, 0.7436, 0.7982], ["B", 0.8818, 0.291, 0.7213], ["O", 0.0264, 0.5694, 0.3716], ["O", 0.6089, 0.2211, 0.8466], ["O", 0.9935, 0.3987, 0.5149], ["N", 0.4048, 0.925, 0.3736], ["B", 0.2481, 0.1058, 0.7058], ["O", 0.5884, 0.6158, 0.887], ["O", 0.5896, 0.7147, 0.6388], ["O", 0.0059, 0.0086, 0.3127], ["O", 0.1788, 0.7677, 0.0917], ["B", 0.4637, 0.855, 0.0579], ["Hf", 0.3114, 0.0639, 0.4582], ["O", 0.5158, 0.7493, 0.3986], ["O", 0.4633, 0.3953, 0.1541], ["O", 0.9343, 0.3818, 0.9406], ["B", 0.2742, 0.6955, 0.7264], ["B", 0.294, 0.4498, 0.4336], ["B", 0.4271, 0.9553, 0.2572], ["B", 0.0639, 0.1029, 0.3445], ["O", 0.0425, 0.5246, 0.8619], ["B", 0.4874, 0.4612, 0.0623], ["O", 0.9617, 0.3836, 0.7331], ["O", 0.1768, 0.0993, 0.3711], ["O", 0.6572, 0.1291, 0.5876], ["O", 0.8191, 0.2507, 0.0306], ["O", 0.1342, 0.1151, 0.7388], ["O", 0.8265, 0.5593, 0.2078], ["O", 0.4581, 0.4216, 0.7213], ["O", 0.1926, 0.389, 0.4363], ["O", 0.13, 0.4589, 0.6267], ["B", 0.638, 0.5783, 0.9833], ["O", 0.8472, 0.0874, 0.1331], ["B", 0.1116, 0.4099, 0.5152], ["B", 0.9042, 0.9505, 0.8378], ["B", 0.1711, 0.1516, 0.9943], ["O", 0.8637, 0.8956, 0.7364], ["O", 0.4441, 0.887, 0.7709], ["O", 0.247, 0.3763, 0.8275], ["O", 0.3171, 0.0418, 0.7754], ["B", 0.6605, 0.4354, 0.4841], ["O", 0.3844, 0.2663, 0.2791], ["O", 0.7323, 0.6266, 0.0365], ["O", 0.8743, 0.3357, 0.299], ["O", 0.3991, 0.5004, 0.9961], ["O", 0.6996, 0.8151, 0.8174], ["O", 0.0121, 0.2052, 0.3458], ["B", 0.7436, 0.6193, 0.1571], ["O", 0.0122, 0.692, 0.7687], ["N", 0.389, 0.652, 0.7059], ["O", 0.6527, 0.3636, 0.7075], ["B", 0.3998, 0.3749, 0.2498], ["B", 0.2823, 0.0559, 0.1494], ["O", 0.8733, 0.9227, 0.9423], ["O", 0.5766, 0.4801, 0.5662], ["B", 0.079, 0.778, 0.1539], ["O", 0.2413, 0.1437, 0.0886], ["O", 0.2843, 0.5685, 0.1492], ["N", 0.3467, 0.4637, 0.3191], ["O", 0.2342, 0.9522, 0.1342], ["Hf", 0.8782, 0.4892, 0.3486], ["B", 0.5574, 0.4184, 0.6693], ["B", 0.7665, 0.9428, 0.4247], ["O", 0.9604, 0.0472, 0.8025], ["B", 0.2555, 0.851, 0.0813], ["B", 0.0752, 0.0768, 0.8286], ["B", 0.849, 0.3015, 0.9341], ["B", 0.9793, 0.4337, 0.8499], ["O", 0.6598, 0.9805, 0.3908], ["O", 0.5976, 0.485, 0.0404], ["N", 0.8032, 0.2797, 0.8164], ["Hf", 0.8049, 0.0694, 0.6624], ["B", 0.2841, 0.5521, 0.2647], ["O", 0.7023, 0.0461, 0.8015], ["O", 0.8107, 0.8674, 0.3436], ["B", 0.2969, 0.4985, 0.0548], ["O", 0.7423, 0.5058, 0.4508], ["N", 0.2094, 0.6217, 0.795], ["O", 0.6681, 0.6793, 0.2244], ["O", 0.5473, 0.8384, 0.9745], ["O", 0.2819, 0.1522, 0.6071], ["B", 0.091, 0.6165, 0.8088], ["Hf", 0.6488, 0.1688, 0.4006], ["O", 0.8173, 0.9714, 0.5266], ["O", 0.2173, 0.6187, 0.336], ["O", 0.8229, 0.7043, 0.6959], ["B", 0.6806, 0.2894, 0.7904], ["O", 0.6444, 0.3293, 0.4476], ["O", 0.3617, 0.7775, 0.5137], ["B", 0.6625, 0.1247, 0.8833], ["Hf", 0.6318, 0.8312, 0.272], ["Hf", 0.477, 0.6386, 0.5492], ["O", 0.3543, 0.8313, 0.0204], ["N", 0.3791, 0.0679, 0.227], ["O", 0.2491, 0.9389, 0.5489], ["O", 0.9952, 0.846, 0.1195], ["O", 0.9358, 0.5547, 0.6345], ["O", 0.113, 0.0636, 0.9402]]}, "run_times": ["r²SCAN and HSE06 on the channel's crystal in our DFT code (4 atoms): 11 s on 16 vCPUs (Intel Xeon).", "melt, quench and vibrations of the glass with PET-MAD, 6 runs (126 atoms): 2,631 to 3,437 s each on 4 vCPUs (AMD EPYC).", "r²SCAN relaxation of the glass in our DFT code, 6 runs (126 atoms): 269 to 983 s each on 16 vCPUs (AMD EPYC, Intel Xeon).", "levels of the glass in our DFT code, once with HSE06 and twice with dielectric-dependent PBE0, 6 runs (126 atoms): 377 to 813 s each on 16 vCPUs (AMD EPYC, Intel Xeon).", "melt and quench of the insulator on the channel with PET-MAD, 10 runs (303 atoms): 735 to 3,627 s each on 16 vCPUs (AMD EPYC, Intel Xeon).", "r²SCAN relaxation of the stack in our DFT code, 10 runs (393 atoms): 541 to 1,406 s each on 16 vCPUs (AMD EPYC, Intel Xeon)."]}